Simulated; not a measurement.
{"formula": "Cs2CaI3Br", "space_group": "Immm", "property": "spin–orbit splittings at the band edges", "method": {"name": "r²SCAN with spin–orbit coupling", "program": "dft", "known_error": "In our tests on 11 semiconductors with no atom heavier than tellurium, r²SCAN's split-off energies were typically 5% under the measured ones (in Carrier and Wei, arXiv:cond-mat/0403409), while its gaps are usually too narrow, and its spin splittings have had only one test against measurement (Sakano et al., arXiv:1205.3005)."}, "notes": ["The bands, and so the gap, were made self-consistent with spin–orbit coupling, with no atom moved.", "The crystal has an inversion, which with time reversal keeps every level twofold, so no band's spins are split.", "The remaining notes are on the crystal's structure and ground state.", "The gap of a halide in r²SCAN+rVV10 is typically 25 to 35% too narrow, by our tests.", "With spin–orbit coupling a gap in r²SCAN+rVV10 is usually too narrow, so it needn't be nearer the real one than the gap without."], "values": {"r²SCAN_gap_without_the_coupling_eV": 4.52, "r²SCAN_gap_with_the_coupling_eV": 4.3, "valence_top_at": "Γ", "conduction_bottom_at": "Γ", "valence_spin_splitting_meV": 0, "valence_spin_splitting_coefficient_α_eV_Å": 0, "conduction_spin_splitting_meV": 0, "conduction_spin_splitting_coefficient_α_eV_Å": 0}, "structure": {"cell": {"a": 5.637, "b": 6.036, "c": 19.187}, "sites": [["Cs", "4i", 0, 0, 0.3601], ["Ca", "2a", 0, 0, 0], ["I", "2d", 0.5, 0, 0.5], ["I", "4i", 0, 0, 0.1629], ["Br", "2b", 0, 0.5, 0.5]], "relaxed_in": "r²SCAN+rVV10", "starting_structure": "a calculated one from the Alexandria database"}, "ground_state": {"method": "r²SCAN+rVV10", "program": "dft", "energy_above_hull_meV_per_atom": 19, "magnetic_order": "none"}, "notes_on_the_results": {"notes": ["Without the coupling, neither edge is a threefold level that lies clear of the other bands, so no split-off energy is given."]}, "run_times": {"this_property": ["r²SCAN single point, 2 runs (7 atoms): 8 s (32 k-points) and 16 s (144 k-points) on 4 vCPUs (Intel Xeon).", "r²SCAN single point with band energies, 2 runs (7 atoms, 32 k-points): 7 s (bands at 19 k-points) and 26 s (bands at 61 k-points) on 4 vCPUs.", "r²SCAN+SOC single point with band energies (7 atoms, 32 k-points, with a search for the band edges over many further k-points): 14 s on 16 vCPUs (Intel Xeon).", "Together these used 7.5 vCPU-minutes."]}}